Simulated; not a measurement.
{"formula": "Ti2RuCu", "space_group": "P4/mmm", "property": "relaxed structure and formation energy", "method": {"name": "r²SCAN", "program": "dft", "known_error": "On alloys and other crystals with few anions or none in our tests, it missed measured formation enthalpies by 0.05 eV per atom and volumes by 1.5% on average. Its competing phases and elements may have used any of our builds. Put on one zero, their energies agreed within 0.13 meV per atom in nine of ten, but about one magnetic run in fifty ended in another state."}, "notes": ["A learned potential took the relaxation's first steps, and DFT finished it. No distortion of lower symmetry was looked for, except any that an order of spins or orbitals brings, so the crystal may be unstable against one.", "The hull is built from a list of measured and predicted phases of these elements, in the same method. Most of those were relaxed by a learned potential and then loosely by DFT, which in a few left the potential's cell as it was.", "In our tests the cohesive energies of 22 transition metals missed by 0.4 eV per atom on average, and a compound carries its elements' errors in proportion.", "The states at the Fermi level are averaged over about 0.1 eV.", "The formation energy is relative to ω-Ti (lower in r²SCAN than its usual form), hcp Ru and fcc Cu."], "structure": {"cell": {"a": 4.322, "c": 3.07}, "sites": [["Ti", "2e", 0, 0.5, 0.5], ["Ru", "1a", 0, 0, 0], ["Cu", "1c", 0.5, 0.5, 0]], "relaxed_in": "r²SCAN", "before_relaxation": {"source": "a calculated one from the Alexandria database", "space_group": "P4/mmm", "cell": {"a": 4.356, "c": 3.084}, "sites": [["Ti", "2e", 0, 0.5, 0.5], ["Ru", "1a", 0, 0, 0], ["Cu", "1c", 0.5, 0.5, 0]]}}, "values": {"formation_energy_eV_per_atom": -0.413, "energy_above_hull_meV_per_atom": 78, "cohesive_energy_eV_per_atom": 5.3, "band_gap_eV": 0.0, "states_at_fermi_level_per_eV_per_atom": 0.97, "unenhanced_sommerfeld_coefficient_mJ_per_K2_per_mol_of_atoms": 2.3, "density_g_per_cm3": 7.54, "volume_Å3_per_atom": 14.34, "magnetic_order": "none", "dimensions_of_bonding": 3, "is_polar": false, "nearest_neighbours_Å": {"Ti–Cu": 2.65, "Ti–Ru": 2.65}, "neighbours": {"Ti": "4 Ru at 2.65 Å, 4 Cu at 2.65 Å and 6 Ti (4 at 3.06 and 2 at 3.07 Å)", "Ru": "8 Ti at 2.65 Å, 4 Cu at 3.06 Å and 2 Ru at 3.07 Å", "Cu": "8 Ti at 2.65 Å, 4 Ru at 3.06 Å and 2 Cu at 3.07 Å"}, "lowest_mixture_of_other_formulas": [{"formula": "TiCu", "space_group": "P4/nmm", "share_of_atoms": 0.5, "formation_energy_eV_per_atom": -0.143, "structure_is_from": "the Materials Project"}, {"formula": "TiRu", "space_group": "Pm-3m", "share_of_atoms": 0.5, "formation_energy_eV_per_atom": -0.839, "structure_is_from": "the Materials Project"}], "energy_above_that_mixture_meV_per_atom": 78}, "notes_on_the_results": {"notes": ["Another structure of this formula, one built by analogy with a form of Ti₂TcCu, in space group Fm-3m, lies 11 meV per atom above the crystal.", "No lower state came from starting with parallel or opposed spins."]}, "run_times": {"relaxation_and_ground_state": ["The learned potential PET-MAD, first guess at the structure, which DFT may not use (4 atoms): 12 s on 4 vCPUs (AMD EPYC).", "r²SCAN single point, 15 runs: from 7 s (4 atoms, 512 k-points, light settings) to 34 s (8 atoms, 256 k-points, spin-polarised, light settings) on 4 vCPUs (Intel Xeon), summing to 4.3 min.", "r²SCAN relaxation (4 atoms, 648 k-points, 4 steps): 13 s on 4 vCPUs (Intel Xeon).", "r²SCAN relaxation (4 atoms, 3,630 k-points, 4 steps): 11 s on 16 vCPUs (Intel Xeon).", "r²SCAN single point with band energies (4 atoms, 784 k-points, bands at 333 k-points): 15 s on 4 vCPUs (Intel Xeon).", "Together these used 23 vCPU-minutes."]}}